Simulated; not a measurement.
{"formula": "BaSr2CaTe4", "space_group": "P2/m", "property": "band gap", "method": {"name": "HSE06, without phonons or spin–orbit coupling, but for the values that name the coupling", "program": "dft", "known_error": "In our tests on 150 semiconductors to which it gave 1 to 4 eV, HSE06 missed the measured gap by 0.3 eV on average, and was up to about 1 eV too narrow in ionic ones."}, "notes": ["The change that spin–orbit coupling makes to the gap is from HSE06 made self-consistent with it.", "In our tests on 16 gaps under 4 eV, HSE06 with the coupling was 0.2 eV narrower than measured on average, and it can be 1 eV narrower in an ionic crystal."], "structure": {"cell": {"a": 8.187, "b": 4.727, "c": 8.194, "beta": 109.44}, "sites": [["Ba", "1a", 0, 0, 0], ["Sr", "1e", 0.5, 0.5, 0], ["Sr", "1g", 0.5, 0, 0.5], ["Ca", "1f", 0, 0.5, 0.5], ["Te", "2m", 0.2461, 0, 0.7374], ["Te", "2n", 0.2547, 0.5, 0.2632]], "relaxed_in": "r²SCAN+rVV10", "starting_structure": "a calculated one from the Alexandria database"}, "values": {"band_gap_eV": 2.33, "gap_type": "direct", "valence_top_at": "Γ", "conduction_bottom_at": "Γ", "least_direct_gap_eV": 2.33, "band_gap_with_spin_orbit_eV": 2.03, "least_direct_gap_with_spin_orbit_eV": 2.03}, "ground_state": {"method": "r²SCAN+rVV10", "program": "dft", "energy_above_hull_meV_per_atom": 29, "band_gap_eV": 1.95, "band_gap_with_spin_orbit_eV": 1.68, "magnetic_order": "none"}, "run_times": {"this_property": ["HSE06 single point with band energies (8 atoms, 45 k-points, bands at 4 k-points): 22 s on 16 vCPUs (AMD EPYC).", "HSE06 single point (8 atoms, 12 k-points): 10 s on 16 vCPUs (AMD EPYC).", "HSE06+SOC single point (8 atoms, 12 k-points): 45 s on 16 vCPUs (AMD EPYC).", "Together these used 21 vCPU-minutes."]}}